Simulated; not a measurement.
{"formula": "SrCeAgSe3", "space_group": "Cmcm", "property": "electric field gradients and quadrupole couplings", "method": {"name": "r²SCAN+rVV10", "program": "dft", "known_error": "In our tests on 74 crystals, none a known magnet or with a U, 83 quadrupole couplings lay typically 10% from the measured ones, but small ones can be far off, and in four salts with nearly degenerate d orbitals Fe's Mössbauer splittings were mostly 1.6 to 3 times too large."}, "notes": ["The gradients are for atoms at rest. Vzz is the tensor's principal value of largest size. A coupling is the size of eQVzz/h, for the isotope's tabulated quadrupole moment Q (Stone, IAEA, INDC(NDS)-0833, 2021). A site's number counts its element's sites in the structure's order.", "Spin–orbit coupling is left out, which can move the gradients at and beside Ce. In our tests it moved some heavy elements' by next to nothing, and Bi's in Bi₂Se₃ by over half.", "The gradients are those of the magnetic state, whose order, uneven filling of the orbitals or slight distortion can give a site a gradient or an asymmetry that the structure's symmetry forbids. Where it makes a site's atoms differ, the largest is given. An NQR line leaves out the hyperfine field of that order, which would split it.", "The remaining notes are on the crystal's structure and ground state.", "r²SCAN leaves the 4f electron of trivalent Ce at the Fermi level, which can make an insulator a metal. A partly filled 4f shell has several states in r²SCAN, and a calculation can end in one that is up to 0.1 eV per atom above the lowest.", "r²SCAN+rVV10 can choose the wrong magnetic order, or give one to a crystal that really has none."], "caution": "The crystal's structure or ground state is in some doubt; see the notes after the results.", "structure": {"cell": {"a": 4.258, "b": 13.767, "c": 10.965}, "sites": [["Ag", "4c", 0, 0.4752, 0.25], ["Sr", "4c", 0, 0.7541, 0.25], ["Ce", "4a", 0, 0, 0], ["Se", "4c", 0, 0.0906, 0.25], ["Se", "8f", 0, 0.3558, 0.0643]], "relaxed_in": "r²SCAN+rVV10", "starting_structure": "a calculated one from the Open Quantum Materials Database"}, "values": {"sites": {"Ag": {"Vzz_1e21_V_per_m2": 2.89, "asymmetry": 0.5}, "Sr": {"Vzz_1e21_V_per_m2": -2.9, "asymmetry": 0.36, "Vzz_axis": "along a", "isotope": "87Sr", "quadrupole_coupling_size_MHz": 21.4, "highest_NQR_line_MHz": 3.53}, "Ce": {"Vzz_1e21_V_per_m2": null}, "Se1": {"Vzz_1e21_V_per_m2": -10.3, "asymmetry": 0.59}, "Se2": {"Vzz_1e21_V_per_m2": 12.1, "asymmetry": 0.03}}}, "ground_state": {"method": "r²SCAN+rVV10", "program": "dft", "energy_above_hull_meV_per_atom": 5, "magnetic_order": "antiferromagnetic", "kind_of_order_is_decided_in_this_method": false}, "notes_on_the_results": {"notes": ["In 10²¹ V/m², Vzz comes out as +2.47 (asymmetry 0.52) at Ce. That isn't given as a value, since the f shell may be partly filled, and this calculation can't be relied on for which of its orbitals are filled.", "The remaining notes are on the crystal's structure and ground state.", "The magnetic order is undecided, since the states that were compared may fill their orbitals differently.", "Beside the open 4f shell of trivalent Ce, the gap in r²SCAN+rVV10 usually opens at the 4f levels, and one of this size was typically a third of HSE06's in our tests."]}, "run_times": {"this_property": ["r²SCAN+rVV10 single point with electric field gradients (24 atoms, 60 k-points, spin-polarised): 2.9 min on 16 vCPUs (Intel Xeon)."]}}